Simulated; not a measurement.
{"formula": "ZnGeAsP", "space_group": "Cc", "property": "point defect", "of": {"defect": "Mn on Zn's site"}, "method": {"name": "HSE06 supercell at one k-point, with the atoms held where r²SCAN left them after a search in PBEsol, and corrected for its size", "program": "VASP 6.6.1, with our DFT code for the band gap and the permittivities, and pydefect 0.10.1 for the correction", "known_error": "Twelve levels of V to Ni in five semiconductors, none an oxide or halide, lay 0.2 eV too near the valence band on average and up to 0.75."}, "notes": ["Charges from +3 to −3 were calculated, in a supercell of 48 atoms whose images lie 10.3 Å apart. There, at one mean-value k-point, away from Γ, VASP relaxed 40 defect structures with PBEsol, and then, with r²SCAN, the best at each charge that the defect held. A relaxation stops, often at its first step in the second functional, once it is predicted to gain under 4 meV more in the first or 8 meV in the second, and that gain is counted. One that runs out of steps may have up to 50 meV left. The size correction (after Kumagai and Oba) uses a static permittivity of 13.3 to 13.7 by axis.", "VASP then ran HSE06 on five of the defect's structures and on the perfect cell, with the atoms held. Those are the states that were stable in r²SCAN or might become so, with any other spin that lay lowest in PBEsol but that neither of the two could hold, and the hybrid hasn't tested any other charge. The valence-band top is the perfect cell's highest level, moved by r²SCAN's step from its k-point to the true top, and the gap of 1.6 eV is HSE06's by our DFT code.", "Where Mn has a partly filled d or f shell, its levels are less sure, since its structures and spins come from semilocal functionals, and a hybrid too can misplace such a shell.", "Only the nearest neighbours are listed, so longer bonds may be left out.", "The remaining notes are on the crystal's structure and ground state.", "The gap in r²SCAN is typically 20 to 30% too narrow, by our tests."], "values": {"host_band_gap_eV": 1.61, "stable_charges": [0], "transition_levels": []}, "structure": {"cell": {"a": 7.87, "b": 7.863, "c": 6.72, "beta": 125.5}, "sites": [["Zn", "4a", 0, 0.1345, 0], ["Ge", "4a", 0.0136, 0.3798, 0.5001], ["As", "4a", 0.1341, 0.1245, 0.7501], ["P", "4a", 0.1317, 0.3781, 0.2505]], "relaxed_in": "r²SCAN", "starting_structure": "a calculated one from the Open Quantum Materials Database"}, "ground_state": {"method": "r²SCAN", "program": "our DFT code", "energy_above_hull_meV_per_atom": 3, "magnetic_order": "none"}, "notes_on_the_results": {"notes": ["The defect is neutral at every Fermi level, with no level found in the gap. No positive state was found to be stable in the gap (though the crossing (+1/0) lies only 0.12 eV inside the valence band). No negative state was found to be stable in the gap (though the crossing (0/−1) lies only 0.37 eV inside the conduction band).", "Counting from the valence-band top, the study from r²SCAN's energies, in the same gap, has no level in the gap.", "At a charge of 0, with five unpaired electrons and 95% of the atoms' spin on one Mn, it has 2 P at 2.40 Å and 2 As at 2.50 Å, where Zn had 2 P at 2.36 Å and 2 As at 2.45 Å.", "In HSE06 some of the charge is in a band at a charge of +3, so that state is left out."]}, "run_times": {"this_property": ["Our DFT code, r²SCAN single point (8 atoms, 60 k-points): 8 s on 4 vCPUs (AMD EPYC).", "Our DFT code, HSE06 single point with band energies (8 atoms, 100 k-points, bands at 3 k-points): 98 s on 16 vCPUs (AMD EPYC).", "Our DFT code, r²SCAN single point with band energies (8 atoms, 128 k-points, bands at 4 k-points): 13 s on 4 vCPUs (AMD EPYC).", "Our DFT code, r²SCAN DFPT Γ-point phonons, permittivity and Born charges with their ground state (8 atoms, 128 k-points, 432-point k-mesh for the density and further k-points of its own for the field's response): 1.7 min on 16 vCPUs (AMD EPYC).", "pydefect, finite-size charge corrections, 50 runs: 2 to 4 s each on 4 vCPUs, summing to 1.9 min.", "Its runs, timed or not, include those on the perfect crystal, and the semilocal search for the defect's structures."]}}